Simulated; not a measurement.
{"formula": "Ba6N2Te3", "space_group": "R-3c", "property": "spin–orbit splittings at the band edges", "method": {"name": "r²SCAN with spin–orbit coupling", "program": "dft", "known_error": "In our tests on 11 semiconductors with no atom heavier than tellurium, r²SCAN's split-off energies were typically 5% under the measured ones (in Carrier and Wei, arXiv:cond-mat/0403409), while its gaps are usually too narrow, and its spin splittings have had only one test against measurement (Sakano et al., arXiv:1205.3005)."}, "notes": ["The bands, and so the gap, were made self-consistent with spin–orbit coupling, with no atom moved.", "The crystal has an inversion, which with time reversal keeps every level twofold, so no band's spins are split.", "Coordinates of k are in the reciprocal axes of the conventional cell.", "The remaining notes are on the crystal's structure and ground state.", "The gap in r²SCAN+rVV10 is typically 20 to 30% too narrow, by our tests."], "structure": {"cell": {"a": 13.337, "c": 14.47}, "sites": [["Ba", "36f", 0.0311, 0.1681, 0.3788], ["N", "6a", 0, 0, 0.25], ["N", "6b", 0, 0, 0], ["Te", "18e", 0.3894, 0, 0.25]], "relaxed_in": "r²SCAN+rVV10", "starting_structure": "a guess, made by putting other elements into another crystal's structure, and relaxing or resizing it with learned potentials"}, "values": {"r²SCAN_gap_without_the_coupling_eV": 1.88, "r²SCAN_gap_with_the_coupling_eV": 1.82, "valence_top_at": "Γ", "conduction_bottom_at": "zone-boundary point k = (0.5, 0.5, 0)", "valence_spin_splitting_meV": 0, "valence_spin_splitting_coefficient_α_eV_Å": 0, "conduction_spin_splitting_meV": 0, "conduction_spin_splitting_coefficient_α_eV_Å": 0}, "ground_state": {"method": "r²SCAN+rVV10", "program": "dft", "energy_above_hull_meV_per_atom": 0, "magnetic_order": "none"}, "notes_on_the_results": {"notes": ["Without the coupling, neither edge is a threefold level that lies clear of the other bands, so no split-off energy is given."]}, "run_times": {"this_property": ["r²SCAN single point, 2 runs (22 atoms): 19 s (3×3×3 k-mesh) and 34 s (54 k-points) on 4 vCPUs (AMD EPYC).", "r²SCAN single point with band energies, 2 runs (22 atoms, 3×3×3 k-mesh): 6 s (bands at 13 k-points) and 18 s (bands at 27 k-points) on 16 vCPUs (AMD EPYC).", "r²SCAN+SOC single point with band energies (22 atoms, 3×3×3 k-mesh, with a search for the band edges over many further k-points): 56 s on 16 vCPUs (AMD EPYC).", "Together these used 25 vCPU-minutes."]}}